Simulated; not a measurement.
{"formula": "Y2W2O9", "space_group": "P2_1/c", "property": "elastic stiffness", "method": {"name": "r²SCAN, from the stresses under strains of about 1% with the atoms relaxed, at 0 K", "program": "dft", "known_error": "In our tests of r²SCAN on semiconductors and insulators without moments, the bulk modulus was typically 6% from the measured one (167 crystals), and the shear modulus 4%, mostly too high (57)."}, "notes": ["The constants are the independent ones, in Voigt's notation, with x along a and y in the plane of a and b.", "The first three moduli are a polycrystal's, as Hill's means of Reuss's and Voigt's bounds, and they give the sound speeds and the Debye temperature. The hydrostatic bulk modulus is a single crystal's, in the limit of zero pressure. The minimum conductivity is Cahill's estimate of what vibrations alone would carry in the same solid fully disordered, at high temperature, and isn't the crystal's.", "An elastically stable crystal can still have unstable vibrations.", "The values leave out spin–orbit coupling.", "The remaining notes are on the crystal's structure and ground state.", "In a wide-gap oxide of Ti, V, Nb, Ta, Mo or W, the gap in r²SCAN is typically 0 to 15% below the measured edge of absorption, by our tests."], "structure": {"cell": {"a": 7.537, "b": 9.627, "c": 9.131, "beta": 108.05}, "sites": [["Y", "4e", 0.2069, 0.0482, 0.4306], ["Y", "4e", 0.2723, 0.0588, 0.8412], ["W", "4e", 0.0768, 0.7223, 0.4633], ["W", "4e", 0.436, 0.7441, 0.2674], ["O", "4e", -0.0022, 0.5916, 0.3175], ["O", "4e", 0.0537, 0.1038, 0.6077], ["O", "4e", 0.0941, 0.2046, 0.9319], ["O", "4e", 0.2358, 0.6336, 0.1455], ["O", "4e", 0.2482, 0.6819, 0.8665], ["O", "4e", 0.2745, 0.6197, 0.5814], ["O", "4e", 0.3923, 0.2114, 0.3351], ["O", "4e", 0.4372, 0.0931, 0.6536], ["O", "4e", 0.4891, 0.1125, 0.0884]], "relaxed_in": "r²SCAN", "starting_structure": "a calculated one from the Alexandria database"}, "values": {"bulk_modulus_GPa": 138, "shear_modulus_GPa": 59.7, "young_modulus_GPa": 156, "poisson_ratio": 0.31, "elastically_stable": true, "elastic_constants_GPa": {"C11": 271, "C12": 103, "C13": 97.9, "C22": 222, "C23": 68.5, "C33": 226, "C44": 23.9, "C55": 85.9, "C66": 79.5, "C15": -33.6, "C25": -3.3, "C35": 24.6, "C46": 1.3}, "density_g_per_cm3": 7.27, "hydrostatic_bulk_modulus_GPa": 136, "bulk_modulus_bounds_GPa": [136, 140], "shear_modulus_bounds_GPa": [51.5, 67.8], "universal_anisotropy_index": 1.6, "bulk_over_shear_modulus": 2.31, "young_moduli_along_x_y_z_GPa": [182, 177, 170], "linear_compressibilities_along_x_y_z_per_TPa": [1.53, 2.9, 2.9], "longitudinal_sound_speed_km_per_s": 5.47, "transverse_sound_speed_km_per_s": 2.86, "mean_sound_speed_km_per_s": 3.2, "debye_temperature_K": 415, "minimum_lattice_thermal_conductivity_W_per_m_K": 1.2}, "ground_state": {"method": "r²SCAN", "program": "dft", "energy_above_hull_meV_per_atom": 14, "magnetic_order": "none"}, "run_times": {"this_property": ["r²SCAN relaxation in a fixed cell for the elastic constants (52 atoms, 36 k-points, 7 steps): 3.7 min on 4 vCPUs (Intel Xeon Platinum 8175M).", "r²SCAN relaxation in a fixed cell for the elastic constants, 5 runs (52 atoms, 36 k-points): from 23 s (3 steps) to 1.7 min (5 steps) on 16 vCPUs, summing to 4.6 min.", "r²SCAN relaxation in a fixed cell for the elastic constants, 3 runs (52 atoms, 36 k-points, 6 steps): 5 to 6 s each on one H100 GPU, summing to 16 s.", "Together these used 89 vCPU-minutes and 16 s of an H100."]}}